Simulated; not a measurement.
{"formula": "C14H12F2N4S2", "space_group": "P-1", "property": "electric field gradients and quadrupole couplings", "method": {"name": "r²SCAN+rVV10", "program": "dft", "known_error": "In our tests on 74 crystals, 83 quadrupole couplings of various elements lay typically 10% from the measured ones, and within 25% four times in five, though small ones can be far off."}, "notes": ["The gradients are for atoms at rest. Vzz is the tensor's principal value of largest size. A coupling is the size of eQVzz/h, for the isotope's tabulated quadrupole moment Q (Stone, IAEA, INDC(NDS)-0833, 2021). A site's number counts its element's sites in the structure's order.", "Our tests had no ²H, and no ¹⁴N in a molecule. Where water or a CH₃, NH₃ or NH₄ group turns, a measured coupling is an average, and can be far smaller.", "The remaining notes are on the crystal's structure and ground state.", "In a crystal of molecules, the gap in r²SCAN+rVV10 was typically 35 to 45% narrower than by G₀W₀ in our tests."], "caution": "Some of these results are doubtful; see the notes after them.", "structure": {"cell": {"a": 7.938, "b": 8.109, "c": 11.186, "alpha": 104.41, "beta": 93.52, "gamma": 98.32}, "sites": [["C", "2i", 0.0019, 0.2281, 0.0689], ["C", "2i", 0.0392, 0.2434, 0.9518], ["C", "2i", 0.0388, 0.8586, 0.601], ["C", "2i", 0.0681, 0.6878, 0.1193], ["C", "2i", 0.0747, 0.2568, 0.4939], ["C", "2i", 0.1461, 0.7199, 0.8845], ["C", "2i", 0.1585, 0.6485, 0.4155], ["C", "2i", 0.1729, 0.0449, 0.7583], ["C", "2i", 0.215, 0.6397, 0.0723], ["C", "2i", 0.2132, 0.8578, 0.5884], ["C", "2i", 0.2554, 0.6573, 0.9564], ["C", "2i", 0.3756, 0.4232, 0.6306], ["C", "2i", 0.4375, 0.0628, 0.1995], ["C", "2i", 0.4836, 0.0321, 0.7158], ["H", "2i", 0.0358, 0.6699, 0.2084], ["H", "2i", 0.0862, 0.1757, 0.1241], ["H", "2i", 0.1766, 0.7261, 0.7925], ["H", "2i", 0.2024, 0.5579, 0.3397], ["H", "2i", 0.2988, 0.0228, 0.1875], ["H", "2i", 0.3246, 0.387, 0.7103], ["H", "2i", 0.3438, 0.5476, 0.6255], ["H", "2i", 0.4648, 0.202, 0.2401], ["H", "2i", 0.4642, 0.993, 0.3737], ["H", "2i", 0.4858, 0.0344, 0.1085], ["H", "2i", 0.5136, 0.4284, 0.6362], ["H", "2i", 0.4915, 0.8285, 0.244], ["N", "2i", 0.0114, 0.3619, 0.5862], ["N", "2i", 0.0157, 0.9764, 0.7082], ["N", "2i", 0.2799, 0.7554, 0.4978], ["N", "2i", 0.2984, 0.9806, 0.6895], ["S", "2i", 0.2373, 0.194, 0.9015], ["S", "2i", 0.2939, 0.2616, 0.4895], ["F", "2i", 0.3205, 0.5693, 0.1364], ["F", "2i", 0.4008, 0.6105, 0.9159]], "relaxed_in": "r²SCAN+rVV10", "starting_structure": "a measured one from the Crystallography Open Database"}, "values": {"sites": {"C1": {"Vzz_1e21_V_per_m2": 2.69, "asymmetry": 0.2}, "C2": {"Vzz_1e21_V_per_m2": -2.36, "asymmetry": 0.41}, "C3": {"Vzz_1e21_V_per_m2": -1.52, "asymmetry": 0.23}, "C4": {"Vzz_1e21_V_per_m2": 2.4, "asymmetry": 0.32}, "C5": {"Vzz_1e21_V_per_m2": 2.14, "asymmetry": 0.66}, "C6": {"Vzz_1e21_V_per_m2": 2.27, "asymmetry": 0.23}, "C7": {"Vzz_1e21_V_per_m2": 2.44, "asymmetry": 0.91}, "C8": {"Vzz_1e21_V_per_m2": -1.35, "asymmetry": 0.29}, "C9": {"Vzz_1e21_V_per_m2": 4.21, "asymmetry": 0.8}, "C10": {"Vzz_1e21_V_per_m2": -2.19, "asymmetry": 0.28}, "C11": {"Vzz_1e21_V_per_m2": 3.93, "asymmetry": 0.95}, "C12": {"Vzz_1e21_V_per_m2": 2.9, "asymmetry": 0.02}, "C13": {"Vzz_1e21_V_per_m2": 0.94, "asymmetry": 0.3}, "C14": {"Vzz_1e21_V_per_m2": 3.83, "asymmetry": 0.26}, "H1": {"Vzz_1e21_V_per_m2": 2.78, "asymmetry": 0.08, "isotope": "2H", "quadrupole_coupling_size_MHz": 0.192, "highest_NQR_line_MHz": 0.148}, "H2": {"Vzz_1e21_V_per_m2": 2.83, "asymmetry": 0.07, "isotope": "2H", "quadrupole_coupling_size_MHz": 0.196, "highest_NQR_line_MHz": 0.15}, "H3": {"Vzz_1e21_V_per_m2": 2.91, "asymmetry": 0.07, "isotope": "2H", "quadrupole_coupling_size_MHz": 0.201, "highest_NQR_line_MHz": 0.154}, "H4": {"Vzz_1e21_V_per_m2": 2.78, "asymmetry": 0.1, "isotope": "2H", "quadrupole_coupling_size_MHz": 0.192, "highest_NQR_line_MHz": 0.149}, "H5": {"Vzz_1e21_V_per_m2": 2.74, "asymmetry": 0.04, "isotope": "2H", "quadrupole_coupling_size_MHz": 0.19, "highest_NQR_line_MHz": 0.144}, "H6": {"Vzz_1e21_V_per_m2": 2.81, "asymmetry": 0.04, "isotope": "2H", "quadrupole_coupling_size_MHz": 0.194, "highest_NQR_line_MHz": 0.147}, "H7": {"Vzz_1e21_V_per_m2": 2.81, "asymmetry": 0.04, "isotope": "2H", "quadrupole_coupling_size_MHz": 0.194, "highest_NQR_line_MHz": 0.148}, "H8": {"Vzz_1e21_V_per_m2": 2.81, "asymmetry": 0.03, "isotope": "2H", "quadrupole_coupling_size_MHz": 0.194, "highest_NQR_line_MHz": 0.147}, "H9": {"Vzz_1e21_V_per_m2": 2.67, "asymmetry": 0.08, "isotope": "2H", "quadrupole_coupling_size_MHz": 0.184, "highest_NQR_line_MHz": 0.142}, "H10": {"Vzz_1e21_V_per_m2": 2.81, "asymmetry": 0.03, "isotope": "2H", "quadrupole_coupling_size_MHz": 0.194, "highest_NQR_line_MHz": 0.147}, "H11": {"Vzz_1e21_V_per_m2": 2.85, "asymmetry": 0.03, "isotope": "2H", "quadrupole_coupling_size_MHz": 0.197, "highest_NQR_line_MHz": 0.149}, "H12": {"Vzz_1e21_V_per_m2": 2.69, "asymmetry": 0.08, "isotope": "2H", "quadrupole_coupling_size_MHz": 0.186, "highest_NQR_line_MHz": 0.143}, "N1": {"Vzz_1e21_V_per_m2": -8.66, "asymmetry": 0.08, "Vzz_axis": "at 59° to its shortest bond (to C)", "isotope": "14N", "quadrupole_coupling_size_MHz": 4.28, "highest_NQR_line_MHz": 3.3}, "N2": {"Vzz_1e21_V_per_m2": -7.09, "asymmetry": 0.51, "Vzz_axis": "at 51° to its shortest bond (to C)", "isotope": "14N", "quadrupole_coupling_size_MHz": 3.51, "highest_NQR_line_MHz": 3.08}, "N3": {"Vzz_1e21_V_per_m2": -8.06, "asymmetry": 0.03, "Vzz_axis": "along a", "isotope": "14N", "quadrupole_coupling_size_MHz": 3.99, "highest_NQR_line_MHz": 3.02}, "N4": {"Vzz_1e21_V_per_m2": -6.71, "asymmetry": 0.09, "Vzz_axis": "at 89° to its shortest bond (to C)", "isotope": "14N", "quadrupole_coupling_size_MHz": 3.31, "highest_NQR_line_MHz": 2.56}, "S1": {"Vzz_1e21_V_per_m2": -23.1, "asymmetry": 0.83, "isotope": "33S", "quadrupole_coupling_size_MHz": 38.8, "highest_NQR_line_MHz": 21.5}, "S2": {"Vzz_1e21_V_per_m2": -20.3, "asymmetry": 0.95, "isotope": "33S", "quadrupole_coupling_size_MHz": 34.0, "highest_NQR_line_MHz": 19.4}, "F1": {"Vzz_1e21_V_per_m2": 28.0, "asymmetry": 0.17}, "F2": {"Vzz_1e21_V_per_m2": 28.1, "asymmetry": 0.17}}}, "ground_state": {"method": "r²SCAN+rVV10", "program": "dft", "energy_above_hull_meV_per_atom": 281, "magnetic_order": "none"}, "notes_on_the_results": {"notes": ["By Löwdin's projections, N1's p orbital along the axis of Vzz holds 1.61 electrons, and the two across it 1.17 each on average; N2's p orbital along the axis of Vzz holds 1.56 electrons, and the two across it 1.19 each on average; N3's p orbital along the axis of Vzz holds 1.60 electrons, and the two across it 1.18 each on average. These counts move charge from anions to cations, so they compare only between sites with like neighbours, and to about 0.03 electron. In our tests such counts followed large changes of a gradient, but not always those of about 10%.", "Where the asymmetry is near 1, Vzz's sign and axis say little."]}, "run_times": {"this_property": ["r²SCAN+rVV10 single point with electric field gradients (68 atoms, 72 k-points): 21 s on 16 vCPUs (AMD EPYC).", "r²SCAN+rVV10 single point (68 atoms, 72 k-points): 49 s on 16 vCPUs (Intel Xeon).", "Together these used 19 vCPU-minutes."]}}